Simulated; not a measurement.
{"formula": "Y2MgPd2", "space_group": "Immm", "property": "relaxed structure and formation energy", "method": {"name": "r²SCAN", "program": "dft", "known_error": "On alloys and other crystals with few anions or none in our tests, it missed measured formation enthalpies by 0.05 eV per atom and volumes by 1.5% on average. Its competing phases and elements may have used any of our builds. Put on one zero, their energies agreed within 0.13 meV per atom in nine of ten, but about one magnetic run in fifty ended in another state."}, "notes": ["A learned potential took the relaxation's first steps, and DFT finished it. No distortion of lower symmetry was looked for, except any that an order of spins or orbitals brings, so the crystal may be unstable against one.", "The hull is built from a list of measured and predicted phases of these elements, in the same method. Most of those were relaxed by a learned potential and then loosely by DFT, which in a few left the potential's cell as it was.", "In our tests the cohesive energies of 22 transition metals missed by 0.4 eV per atom on average, and a compound carries its elements' errors in proportion.", "The states at the Fermi level are averaged over about 0.1 eV.", "The formation energy is relative to hcp Y (ferromagnetic in r²SCAN, unlike the real metal; the moments lower that metal by about 40 meV per Y atom), hcp Mg and fcc Pd (ferromagnetic in r²SCAN, unlike the real metal; the moments lower that metal by about 10 meV per Pd atom)."], "structure": {"cell": {"a": 4.462, "b": 5.869, "c": 8.356}, "sites": [["Y", "4i", 0, 0, 0.2965], ["Mg", "2b", 0, 0.5, 0.5], ["Pd", "4g", 0, 0.2684, 0]], "relaxed_in": "r²SCAN", "before_relaxation": {"source": "a calculated one from the Alexandria database", "space_group": "Immm", "cell": {"a": 4.511, "b": 5.855, "c": 8.382}, "sites": [["Y", "4i", 0, 0, 0.2977], ["Mg", "2b", 0, 0.5, 0.5], ["Pd", "4g", 0, 0.2665, 0]]}}, "values": {"formation_energy_eV_per_atom": -0.745, "energy_above_hull_meV_per_atom": 36, "cohesive_energy_eV_per_atom": 4.37, "band_gap_eV": 0.0, "states_at_fermi_level_per_eV_per_atom": 0.62, "unenhanced_sommerfeld_coefficient_mJ_per_K2_per_mol_of_atoms": 1.46, "density_g_per_cm3": 6.3, "volume_Å3_per_atom": 21.88, "magnetic_order": "none", "dimensions_of_bonding": 3, "is_polar": false, "nearest_neighbours_Å": {"Pd–Pd": 2.72, "Mg–Pd": 2.73, "Y–Pd": 2.94}, "neighbours": {"Y": "6 Pd (2 at 2.94 and 4 at 3.12 Å), 4 Mg (2 at 3.33 and 2 at 3.39 Å) and 1 Y at 3.40 Å", "Mg": "4 Pd at 2.73 Å and 8 Y (4 at 3.33 and 4 at 3.39 Å) [distorted icosahedron]", "Pd": "2 Pd at 2.72 and 3.15 Å, 2 Mg at 2.73 Å and 6 Y (2 at 2.94 and 4 at 3.12 Å)"}, "lowest_mixture_of_other_formulas": [{"formula": "YMgPd", "space_group": "P-62m", "share_of_atoms": 0.6, "formation_energy_eV_per_atom": -0.688, "structure_is_from": "the Materials Project"}, {"formula": "YPd", "space_group": "Cmcm", "share_of_atoms": 0.4, "formation_energy_eV_per_atom": -0.921, "structure_is_from": "the Materials Project"}], "energy_above_that_mixture_meV_per_atom": 36}, "notes_on_the_results": {"notes": ["Another structure of this formula, one from the Materials Project in space group P4/mbm, lies 34 meV per atom below the crystal. That structure has a formation energy of −0.778 eV per atom and 22.3 Å³ per atom, and is listed with 10 atoms in its primitive cell. On its own mesh of k-points, that structure's gap is zero in r²SCAN.", "No lower state came from starting with parallel or opposed spins."]}, "run_times": {"relaxation_and_ground_state": ["The learned potential PET-MAD, first guess at the structure, which DFT may not use (5 atoms): 13 s on 4 vCPUs (AMD EPYC).", "r²SCAN single point, 10 runs: from 5 s (5 atoms, 360 k-points, light settings) to 24 s (10 atoms, 144 k-points, spin-polarised, light settings) on 4 vCPUs, summing to 2.1 min.", "r²SCAN single point, 2 runs (10 atoms, spin-polarised, light settings): 13 s (180 k-points) and 13 s (144 k-points) on 16 vCPUs (Intel Xeon).", "r²SCAN relaxation (5 atoms, 432 k-points, 5 steps): 11 s on 4 vCPUs (AMD EPYC).", "r²SCAN single point with band energies (5 atoms, 576 k-points, bands at 322 k-points): 9 s on 4 vCPUs (AMD EPYC).", "Together these used 17 vCPU-minutes."]}}